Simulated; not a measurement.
{"formula": "Y2MnCo", "space_group": "R3m", "property": "electric field gradients and quadrupole couplings", "method": {"name": "r²SCAN+rVV10", "program": "dft", "known_error": "In our tests on 74 crystals, none a known magnet or with a U, 83 quadrupole couplings lay typically 10% from the measured ones, but small ones can be far off, and in four salts with nearly degenerate d orbitals Fe's Mössbauer splittings were mostly 1.6 to 3 times too large."}, "notes": ["The gradients are for atoms at rest. Vzz is the tensor's principal value of largest size. A coupling is the size of eQVzz/h, for the isotope's tabulated quadrupole moment Q (Stone, IAEA, INDC(NDS)-0833, 2021). A site's number counts its element's sites in the structure's order.", "The gradients are those of the magnetic state, whose order, uneven filling of the orbitals or slight distortion can give a site a gradient or an asymmetry that the structure's symmetry forbids. Where it makes a site's atoms differ, the largest is given. An NQR line leaves out the hyperfine field of that order, which would split it.", "The remaining notes are on the crystal's structure and ground state.", "r²SCAN puts the magnetic metals Cr, Fe and Co too low in energy beside many of their compounds, so one that has been made can seem unstable, most of all where that element is among its competing phases.", "r²SCAN+rVV10 can give a metal moments that are too large, or that the real one lacks, and can choose the wrong order."], "caution": "Some of these results are doubtful; see the notes after them.", "values": {"sites": {"Y1": {"Vzz_1e21_V_per_m2": -0.7, "asymmetry": 0.0}, "Y2": {"Vzz_1e21_V_per_m2": -0.41, "asymmetry": 0.0}, "Mn": {"Vzz_1e21_V_per_m2": 1.52, "asymmetry": 0.0, "isotope": "55Mn", "quadrupole_coupling_size_MHz": 12.2, "highest_NQR_line_MHz": 3.65}, "Co": {"Vzz_1e21_V_per_m2": -2.38, "asymmetry": 0.0, "Vzz_axis": "along c", "isotope": "59Co", "quadrupole_coupling_size_MHz": 24.1, "highest_NQR_line_MHz": 5.17}}}, "structure": {"cell": {"a": 3.894, "c": 21.246}, "sites": [["Y", "3a", 0, 0, 0], ["Y", "3a", 0, 0, 0.1825], ["Mn", "3a", 0, 0, 0.4232], ["Co", "3a", 0, 0, 0.7634]], "relaxed_in": "r²SCAN+rVV10", "starting_structure": "a calculated one from the Alexandria database"}, "ground_state": {"method": "r²SCAN+rVV10", "program": "dft", "energy_above_hull_meV_per_atom": 147, "magnetic_order": "antiferromagnetic"}, "notes_on_the_results": {"notes": ["By Löwdin's projections, Co's d orbitals hold 7.96 electrons, and dxy + dx²−y² − (dxz + dyz)/2 − dz² is −0.07, with z along the axis of Vzz. These counts move charge from anions to cations, so they compare only between sites with like neighbours, and to about 0.03 electron. A positive imbalance makes Vzz more positive, but uneven p orbitals, which aren't counted, often outweigh it.", "At Y1, Y2 and Mn, a coarser mesh of k-points may change the gradient by up to a quarter, or by 0.04 × 10²¹ V/m² where it is small."]}, "run_times": {"this_property": ["r²SCAN+rVV10 single point with electric field gradients, 2 runs (8 atoms, spin-polarised): 46 s (1,024 k-points) and 98 s (2,312 k-points) on 16 vCPUs (AMD EPYC).", "r²SCAN+rVV10 single point (8 atoms, 1,568 k-points, spin-polarised): 74 s on 16 vCPUs (AMD EPYC).", "Together these used 58 vCPU-minutes."]}}